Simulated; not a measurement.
{"formula": "Na2Te4O9", "space_group": "P-1", "property": "band gap under pressure", "method": {"name": "r²SCAN, from cells of slightly less and more volume with the shape and atoms relaxed, at 0 K", "program": "dft", "known_error": "In our tests of r²SCAN on nine mostly stiff crystals without moments, the gap's dE/d ln V was on average 1.0 eV from the measured one and its dE/dP 7 meV per GPa, though a soft crystal's error per GPa can be many times that."}, "notes": ["The slopes leave out spin–orbit coupling, which can change them.", "The remaining notes are on the crystal's structure and ground state.", "The gap in r²SCAN is typically 20 to 30% too narrow, by our tests."], "values": {"gap_slope_with_pressure_meV_per_GPa": -108, "gap_slope_with_log_volume_eV": 2.84, "least_direct_gap_slope_with_log_volume_eV": 2.98, "hydrostatic_bulk_modulus_GPa": 26.4}, "structure": {"cell": {"a": 6.901, "b": 7.389, "c": 10.528, "alpha": 109.88, "beta": 90.44, "gamma": 110.11}, "sites": [["Na", "2i", 0.0194, 0.3221, 0.3641], ["Na", "2i", 0.477, 0.7187, 0.4877], ["Te", "2i", 0.0133, 0.7864, 0.9912], ["Te", "2i", 0.0276, 0.8276, 0.3317], ["Te", "2i", 0.4572, 0.1326, 0.7841], ["Te", "2i", 0.4788, 0.2946, 0.1955], ["O", "2i", 0.0342, 0.3386, 0.8589], ["O", "2i", 0.0366, 0.3743, 0.5963], ["O", "2i", 0.0598, 0.996, 0.8845], ["O", "2i", 0.2815, 0.3588, 0.0927], ["O", "2i", 0.2846, 0.1861, 0.6665], ["O", "2i", 0.3322, 1.0007, 0.1135], ["O", "2i", 0.3387, 0.8311, 0.3343], ["O", "2i", 0.3388, 0.842, 0.7001], ["O", "2i", 0.3638, 0.3593, 0.3534]], "relaxed_in": "r²SCAN", "starting_structure": "a calculated one from the Materials Project"}, "ground_state": {"method": "r²SCAN", "program": "dft", "energy_above_hull_meV_per_atom": 0, "band_gap_eV": 3.51, "band_gap_with_spin_orbit_eV": 3.46, "magnetic_order": "none"}, "notes_on_the_results": {"notes": ["With 2% less and more volume (steps of 0.02 in ln V), and the shape and atoms relaxed, the pressure changes by +0.57 and −0.49 GPa, which is a bulk modulus of 26.4 GPa. Each 1% of volume changes a by 0.13%, b by 0.29% and c by 0.29%, and the angles too.", "The r²SCAN gap changes by −58 meV when squeezed and by +55 meV when stretched, so dE/d ln V is 2.84 eV and dE/dP is −107.7 meV per GPa.", "The least direct gap changes by −62 meV when squeezed and by +57 meV when stretched, so its dE/d ln V is 2.98 eV and its dE/dP is −113.0 meV per GPa."]}, "run_times": {"this_property": ["r²SCAN relaxation in a fixed cell, 9 runs (30 atoms, 90 k-points): from 39 s (4 steps) to 1.9 min (8 steps) on 16 vCPUs, summing to 12 min.", "r²SCAN single point with band energies, 3 runs (30 atoms, 24 k-points, bands at 43 k-points): 15 to 16 s each on 16 vCPUs (AMD EPYC), summing to 47 s.", "Together these used 3.4 vCPU-hours."]}}